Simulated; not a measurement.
{"formula": "Rh6IrCu", "space_group": "P4/mmm", "property": "Bader charges", "method": {"name": "r²SCAN, with Bader's analysis of the density", "program": "our DFT code", "known_error": "In our tests on over 100 crystals, our DFT code's and VASP's mean charges of an element differed by 0.01 e in the median, and by about 0.3 e at most, in perchlorates, where our DFT code's match a calculation with all the electrons."}, "notes": ["Sites are numbered by element in the order of the structure's list, and are given only where an element's atoms differ by 0.05 e or more.", "A Bader charge is not an oxidation state: in a salt it's usually smaller, and in an alloy it also counts how the atoms share the space.", "Our own script averages the atoms' charges, and gives any maximum of the density on a bond between two like atoms of a non-metal or metalloid to those atoms.", "Electrons between the atoms, as in an electride, count as an atom's unless the density has a maximum there.", "The values leave out spin–orbit coupling."], "structure": {"cell": {"a": 3.792, "c": 7.548}, "sites": [["Rh", "1a", 0, 0, 0], ["Rh", "1b", 0, 0, 0.5], ["Rh", "4i", 0, 0.5, 0.2498], ["Ir", "1c", 0.5, 0.5, 0], ["Cu", "1d", 0.5, 0.5, 0.5]], "relaxed_in": "r²SCAN", "starting_structure": "a calculated one from the Alexandria database"}, "values": {"mean_charges_e": {"Rh": -0.02, "Ir": -0.1, "Cu": 0.23}, "charges_of_unlike_sites_e": {"Rh1": 0.06, "Rh2": -0.09, "Rh3": -0.02}, "mean_basin_volumes_Å3": {"Rh": 13.8, "Ir": 14.9, "Cu": 10.6}}, "ground_state": {"method": "r²SCAN", "program": "our DFT code", "energy_above_hull_meV_per_atom": 31, "magnetic_order": "none"}, "run_times": {"this_property": ["Our DFT code, r²SCAN single point with Bader charges (8 atoms, 810 k-points): 19 s on 4 vCPUs (AMD EPYC)."]}}